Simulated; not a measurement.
{"formula": "CaMgOS", "space_group": "Pca2_1", "property": "relaxed structure and formation energy", "method": {"name": "r²SCAN", "program": "dft", "known_error": "On compounds other than oxides and halides in our tests, it missed measured formation enthalpies by 0.06 eV per atom and volumes by 1.6% on average. Its competing phases and elements may have used any of our builds. Put on one zero, their energies agreed within 0.13 meV per atom in nine of ten, but about one magnetic run in fifty ended in another state."}, "notes": ["A learned potential took the relaxation's first steps, and DFT finished it. No distortion of lower symmetry was looked for, except any that an order of spins or orbitals brings, so the crystal may be unstable against one.", "The hull is built from a list of measured and predicted phases of these elements, in the same method. Most of those were relaxed by a learned potential and then loosely by DFT, which in a few left the potential's cell as it was.", "Our list of phases has no other structure of this formula, so none was compared.", "The gap in r²SCAN is typically 20 to 30% too narrow, by our tests."], "structure": {"cell": {"a": 5.846, "b": 8.811, "c": 5.599}, "sites": [["Ca", "4a", 0.0004, 0.1668, 0], ["Mg", "4a", 0.1056, 0.5715, 0.0943], ["O", "4a", 0.0899, 0.5799, 0.4477], ["S", "4a", 0.0087, 0.1601, 0.4996]], "relaxed_in": "r²SCAN", "before_relaxation": {"source": "a calculated one from the Open Quantum Materials Database", "space_group": "Pca2_1", "cell": {"a": 5.845, "b": 8.778, "c": 5.597}, "sites": [["Ca", "4a", 0.0006, 0.1653, 0], ["Mg", "4a", 0.1057, 0.5722, 0.0952], ["O", "4a", 0.0891, 0.581, 0.4488], ["S", "4a", 0.0096, 0.1595, 0.499]]}}, "values": {"formation_energy_eV_per_atom": -2.588, "energy_above_hull_meV_per_atom": 128, "cohesive_energy_eV_per_atom": 4.99, "band_gap_eV": 3.45, "gap_is_direct": false, "least_direct_gap_eV": 3.47, "density_g_per_cm3": 2.59, "volume_Å3_per_atom": 18.02, "magnetic_order": "none", "dimensions_of_bonding": 3, "is_polar": true, "nearest_neighbours_Å": {"Mg–O": 1.94, "Ca–O": 2.31, "Mg–S": 2.51}, "neighbours": {"Ca": "1 O at 2.31 Å and 5 S at 2.80 to 2.98 Å [CaOS₅ octahedron, angles 78 to 104°]", "Mg": "3 O (1 at 1.94, 1 at 1.96 and 1 at 1.98 Å) and 1 S at 2.51 Å [MgO₃S tetrahedron, angles 97 to 117°]", "O": "3 Mg (1 at 1.94, 1 at 1.96 and 1 at 1.98 Å) and 1 Ca at 2.31 Å", "S": "1 Mg at 2.51 Å and 5 Ca at 2.80 to 2.98 Å"}, "shortest_distances_of_other_pairs_Å": {"Mg–Mg": 3.18, "Ca–Mg": 3.3}, "lowest_mixture_of_other_formulas": [{"formula": "CaS", "space_group": "Fm-3m", "share_of_atoms": 0.5, "formation_energy_eV_per_atom": -2.461, "structure_is_from": "the Materials Project"}, {"formula": "MgO", "space_group": "Fm-3m", "share_of_atoms": 0.5, "formation_energy_eV_per_atom": -2.973, "structure_is_from": "the Materials Project"}], "energy_above_that_mixture_meV_per_atom": 128}, "notes_on_the_results": {"notes": ["Through its 1 O and 5 S, Ca shares edges with 8 Ca and 2 Mg, and corners with 4 Ca (Ca–S–Ca 177 to 178°) and 4 Mg. Through its 3 O and 1 S, Mg shares edges with 2 Ca, and corners with 4 Ca and 6 Mg (Mg–O–Mg 109 to 115°).", "The formation energy is relative to fcc Ca, hcp Mg, O₂ molecules and orthorhombic S₈.", "No moments survive from a start with parallel spins.", "The band gap is indirect, from Γ to the zone-boundary point k = (0, 0.5, 0). The least direct gap lies at the zone-boundary point k = (0, 0.5, 0). Here k is in the reciprocal axes of the conventional cell."]}, "run_times": {"relaxation_and_ground_state": ["The learned potential PET-MAD, first guess at the structure, which DFT may not use (16 atoms): 9 s on 4 vCPUs (AMD EPYC).", "r²SCAN single point, 2 runs (16 atoms): 22 s (36 k-points, spin-polarised) and 27 s (150 k-points) on 4 vCPUs (AMD EPYC).", "r²SCAN relaxation (16 atoms, 36 k-points, 5 steps): 18 s on 4 vCPUs (AMD EPYC).", "r²SCAN single point with band energies (16 atoms, 36 k-points, bands at 73 k-points): 12 s on 16 vCPUs (AMD EPYC).", "r²SCAN single point with band energies (16 atoms, 36 k-points, bands at 8 k-points): 11 s on 4 vCPUs (AMD EPYC).", "Together these used 9.0 vCPU-minutes."]}}